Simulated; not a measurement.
{"formula": "YScIr2", "space_group": "Cmmm", "property": "Bader charges", "method": {"name": "r²SCAN, with Bader's analysis of the density", "program": "our DFT code", "known_error": "In our tests on over 100 crystals, our DFT code's and VASP's mean charges of an element differed by 0.01 e in the median, and by about 0.3 e at most, in perchlorates, where our DFT code's match a calculation with all the electrons."}, "notes": ["A Bader charge is not an oxidation state: in a salt it's usually smaller, and in an alloy it also counts how the atoms share the space.", "Our own script averages the atoms' charges, and gives any maximum of the density on a bond between two like atoms of a non-metal or metalloid to those atoms.", "Electrons between the atoms, as in an electride, count as an atom's unless the density has a maximum there.", "The values leave out spin–orbit coupling."], "caution": "The crystal's structure or ground state is in some doubt; see the notes after the results.", "values": {"mean_charges_e": {"Y": 1.67, "Sc": 1.65, "Ir": -1.66}, "mean_basin_volumes_Å3": {"Y": 12.8, "Sc": 10.1, "Ir": 25.1}}, "structure": {"cell": {"a": 6.57, "b": 6.762, "c": 3.291}, "sites": [["Y", "2a", 0, 0, 0], ["Sc", "2b", 0.5, 0, 0], ["Ir", "4f", 0.25, 0.25, 0.5]], "relaxed_in": "r²SCAN", "starting_structure": "a calculated one from the Alexandria database"}, "ground_state": {"method": "r²SCAN", "program": "our DFT code", "energy_above_hull_meV_per_atom": 62, "magnetic_order": "none"}, "notes_on_the_results": {"notes": ["The remaining notes are on the crystal's structure and ground state.", "Another structure of this formula, one from Alexandria in space group P4/mmm, lies 34 meV per atom below the crystal."]}, "run_times": {"this_property": ["Our DFT code, r²SCAN single point with Bader charges (4 atoms, 2,940 k-points): 42 s on 4 vCPUs (Intel Xeon)."]}}